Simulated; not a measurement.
{"formula": "Y2Co2Cu", "space_group": "Immm", "property": "magnetocrystalline anisotropy and orbital moments", "method": {"name": "r²SCAN with spin–orbit coupling, in the projected form, by second variation, summed by tetrahedra", "program": "dft", "known_error": "On 20 ferromagnetic metals in our tests, given their measured structures and orders, it had the measured easy direction for 16 and the anisotropy constant within a factor of two for 10, but another order can reverse its sign. r²SCAN has no unique form for spins that can tilt. On 60 random magnets with small cells, in the DFT code but with smearing, older PAW data and coarser k-meshes, the spin–orbit part in its multicollinear form, which we trust less, differed from the projected form's by a median of 21%, and had the other sign for 6. In the projected form, second variation came within 10% of self-consistent runs for 56 of the 58 of those that had both."}, "notes": ["These values belong to the calculated collinear order, which may well not be the real one, and another order would have others.", "The anisotropy is for 0 K, and includes the dipolar energy. We haven't tested the orbital moments against measurements.", "The remaining notes are on the crystal's structure and ground state.", "r²SCAN puts the magnetic metals Cr, Fe and Co too low in energy beside many of their compounds, so one that has been made can seem unstable, most of all where that element is among its competing phases.", "r²SCAN can give a metal moments that are too large, or that the real one lacks, and can choose the wrong order."], "caution": "Some of these results are doubtful; see the notes after them.", "values": {"anisotropy_constant_MJ_per_m3": 0.067, "anisotropy_energy_meV_per_magnetic_atom": 0.019, "easy_axis": "a", "hard_axis": "b", "direction_is_clear_of_the_k_point_error": true, "orbital_moments_μB": {"spins along a": {"Y": 0.002, "Co": 0.07}, "spins along c": {"Y": -0.005, "Co": 0.071}}}, "structure": {"cell": {"a": 4.381, "b": 4.801, "c": 8.573}, "sites": [["Y", "4i", 0, 0, 0.3078], ["Co", "4g", 0, 0.2546, 0], ["Cu", "2b", 0, 0.5, 0.5]], "relaxed_in": "r²SCAN", "starting_structure": "a calculated one from the Alexandria database"}, "ground_state": {"method": "r²SCAN", "program": "dft", "energy_above_hull_meV_per_atom": 64, "magnetic_order": "antiferromagnetic"}, "notes_on_the_results": {"notes": ["In the calculated order, spins are parallel out to 4.38 Å, and opposed in 2/3 of the Co–Co pairs at 4.81 Å and in none at 4.97 Å. The real crystal's pattern can be another.", "Spin–orbit coupling is added to the collinear state by second variation. In r²SCAN the spin moments within atomic spheres are Y ±0.05, Co ±1.47 μB.", "The easiest direction is a. Spins along c cost 0.0187 meV per magnetic atom more, and along b, the hardest, 0.1550. The barrier between the first two is K = 0.067 MJ/m³, to within about 0.011 from the k-points and how they are summed.", "In meV per magnetic atom, the energy along c less that along a is made of +0.0134 from spin–orbit coupling in second variation with smearing, −0.0011 from removing the smearing and +0.0065 from the dipolar fields between the atoms (without a sample's shape). Half the change in each element's spin–orbit energy is Y +0.0164, Co −0.0254, Cu +0.0210. That splits what two elements cause together equally between them, and would add up to the first part if second order were exact.", "Orbital moments are means over a site's atoms, projected on orthogonalised (Löwdin) atomic orbitals, in second variation, and positive where parallel to the atom's spin.", "The elements' parts nearly cancel, so second variation may be far off a self-consistent result.", "The dipolar part is summed over the spin density of the run without spin–orbit coupling. It leaves out each atom's field on itself, taking an atom to be all the points that lie nearest to it. With touching spheres as the atoms, it would be +0.0072 meV per magnetic atom, in place of +0.0065.", "In its projected form, r²SCAN sees the spin density only along the direction that is being tested, so a tilt of the spins away from that direction has no exchange field.", "The finest k-mesh has 1,728 points. The directions' energies are summed on it by tetrahedra, which have no smearing but converge more slowly with the k-mesh. The density, the spin and orbital moments and the elements' shares have a Gaussian smearing of 0.1 eV. The PAW data and the cutoff, of 561 eV, are the defaults of the DFT code."]}, "run_times": {"this_property": ["r²SCAN single point (10 atoms, 216 k-points, spin-polarised): 30 s on 4 vCPUs (Intel Xeon).", "NumPy and SciPy, dipolar sum over the spin density: 6 s on 4 vCPUs (Intel Xeon).", "r²SCAN single point with force-theorem magnetic anisotropy, continued from the converged state (10 atoms, 216 k-points, 1,728-point k-mesh for the non-self-consistent bands, spin-polarised): 6.6 min on 4 vCPUs (Intel Xeon).", "Together these used 29 vCPU-minutes."]}}